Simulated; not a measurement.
{"formula": "Ta5Rh4Pd", "space_group": "P4/mmm", "property": "relaxed structure and formation energy", "method": {"name": "r²SCAN", "program": "dft", "known_error": "On alloys and other crystals with few anions or none in our tests, it missed measured formation enthalpies by 0.05 eV per atom and volumes by 1.5% on average. Its competing phases and elements may have used any of our builds. Put on one zero, their energies agreed within 0.13 meV per atom in nine of ten, but about one magnetic run in fifty ended in another state."}, "notes": ["A learned potential took the relaxation's first steps, and DFT finished it. No distortion of lower symmetry was looked for, except any that an order of spins or orbitals brings, so the crystal may be unstable against one.", "The values with spin–orbit coupling rest on a further run, with no atom moved. All the others leave it out.", "The hull is built from a list of measured and predicted phases of these elements, in the same method. Most of those were relaxed by a learned potential and then loosely by DFT, which in a few left the potential's cell as it was.", "In our tests the cohesive energies of 22 transition metals missed by 0.4 eV per atom on average, and a compound carries its elements' errors in proportion.", "The states at the Fermi level are averaged over about 0.1 eV.", "A label such as Ta1 counts that element's sites, in the structure's order.", "The formation energy is relative to bcc Ta, fcc Rh and fcc Pd (ferromagnetic in r²SCAN, unlike the real metal; the moments lower that metal by about 10 meV per Pd atom).", "Our list of phases has no other structure of this formula, so none was compared."], "values": {"formation_energy_eV_per_atom": -0.457, "energy_above_hull_meV_per_atom": 42, "cohesive_energy_eV_per_atom": 7.02, "band_gap_eV": 0.0, "states_at_fermi_level_per_eV_per_atom": 0.73, "unenhanced_sommerfeld_coefficient_mJ_per_K2_per_mol_of_atoms": 1.71, "density_g_per_cm3": 15.04, "volume_Å3_per_atom": 15.71, "magnetic_order": "none", "formation_energy_with_spin_orbit_eV_per_atom": -0.458, "band_gap_with_spin_orbit_eV": 0.0, "states_at_fermi_level_with_spin_orbit_per_eV_per_atom": 0.73, "dimensions_of_bonding": 3, "is_polar": false, "nearest_neighbours_Å": {"Ta–Rh": 2.77, "Pd–Pd": 2.84}, "neighbours": {"Ta1": "8 Rh at 2.77 Å and 4 Ta at 2.84 Å [cuboctahedron]", "Ta2": "8 Rh at 2.79 Å and 4 Ta at 2.84 Å [cuboctahedron]", "Ta3": "4 Rh at 2.77 Å, 4 Ta at 2.84 Å and 4 Pd at 2.87 Å [cuboctahedron]", "Rh1": "8 Ta (4 at 2.77 and 4 at 2.79 Å) and 4 Rh at 2.84 Å [cuboctahedron]", "Rh2": "8 Ta (4 at 2.77 and 4 at 2.79 Å) and 4 Rh at 2.84 Å [cuboctahedron]", "Pd": "4 Pd at 2.84 Å and 8 Ta at 2.87 Å [cuboctahedron]"}, "shortest_distances_of_other_pairs_Å": {"Rh–Pd": 3.94}, "lowest_mixture_of_other_formulas": [{"formula": "TaRh2", "space_group": "I4_1/amd", "share_of_atoms": 0.45, "formation_energy_eV_per_atom": -0.633, "structure_is_from": "our own calculations"}, {"formula": "Ta3Rh", "space_group": "Pm-3n", "share_of_atoms": 0.4, "formation_energy_eV_per_atom": -0.364, "structure_is_by_analogy": true}, {"formula": "TaPd2", "space_group": "Immm", "share_of_atoms": 0.15, "formation_energy_eV_per_atom": -0.456, "structure_is_from": "the Materials Project"}], "energy_above_that_mixture_meV_per_atom": 42}, "structure": {"cell": {"a": 2.844, "c": 19.42}, "sites": [["Ta", "1a", 0, 0, 0], ["Ta", "2g", 0, 0, 0.1977], ["Ta", "2g", 0, 0, 0.3949], ["Rh", "2h", 0.5, 0.5, 0.0984], ["Rh", "2h", 0.5, 0.5, 0.297], ["Pd", "1d", 0.5, 0.5, 0.5]], "relaxed_in": "r²SCAN", "before_relaxation": {"source": "a calculated one from the Alexandria database", "space_group": "P4/mmm", "cell": {"a": 2.864, "c": 19.574}, "sites": [["Ta", "1a", 0, 0, 0], ["Ta", "2g", 0, 0, 0.1977], ["Ta", "2g", 0, 0, 0.3946], ["Rh", "2h", 0.5, 0.5, 0.0983], ["Rh", "2h", 0.5, 0.5, 0.2973], ["Pd", "1d", 0.5, 0.5, 0.5]]}}, "notes_on_the_results": {"notes": ["No lower state came from starting with parallel or opposed spins. The first, coarse run had moments, which died in the relaxation."]}, "run_times": {"relaxation_and_ground_state": ["The learned potential PET-MAD, first guess at the structure, which DFT may not use (10 atoms): 14 s on 4 vCPUs (AMD EPYC).", "r²SCAN single point, 12 runs: from 11 s (10 atoms, 196 k-points, light settings) to 30 s (20 atoms, 98 k-points, spin-polarised, light settings) on 4 vCPUs (AMD EPYC), summing to 3.6 min.", "r²SCAN single point (20 atoms, 121 k-points, spin-polarised, light settings): 13 s on 16 vCPUs (AMD EPYC).", "r²SCAN relaxation, 3 runs (10 atoms, 4 steps): from 11 s (576 k-points) to 14 s (242 k-points, spin-polarised) on 16 vCPUs (AMD EPYC), summing to 38 s.", "r²SCAN single point with band energies (10 atoms, 288 k-points, bands at 155 k-points): 11 s on 16 vCPUs (AMD EPYC).", "r²SCAN single point with density of states (10 atoms, 162 k-points, 1,296-point k-mesh for the density of states): 25 s on 4 vCPUs (AMD EPYC).", "r²SCAN+SOC single point with density of states (10 atoms, 162 k-points, 1,296-point k-mesh for the density of states): 27 s on 16 vCPUs (AMD EPYC).", "Together these used 41 vCPU-minutes."]}}